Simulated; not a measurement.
{"material": "amorphous SiO₂/largely crystalline HfO₂ with an oxide layer of 75% Pr and 25% Sc", "family": "dipole layers between amorphous silica and largely crystalline hafnia", "design": {"dopant": "Pr", "codopant": "Sc", "share": 25}, "added_cations_1e14_per_cm2": {"Pr": 5.44, "Sc": 1.81}, "method": "Learned potentials made this structure. NEP89 quenched the two films, and PET-MAD relaxed them, and then, with every mass set to 25 u, melted the middle of the stack at 5000 K, held it at 3200 K for 4.5 ps, cooled it to 1400 K in 9 ps and then to 100 K, and relaxed it. r²SCAN in our DFT code at 500 eV (PAW, Γ point, dipole correction) then relaxed it for up to 12 steps, towards 0.12 eV/Å. Atoms tagged 0 stayed where the potentials put them, and those tagged 2 moved as one body. The undoped stacks' and crystalline oxides' values were calculated beforehand in our DFT code, with the same PAW files. A threshold shift is the vacuum step of a blank, which is the same stack with a layer of HfO₂, less this stack's. The learned potential is poor for open 4f shells, so it melted La in place of Pr, and only the DFT relaxation tells the two apart. There Pr is trivalent, with its 4f electrons held in the core, so their levels are left out of the gap.", "check_against_measurements": "This method missed its check: for six elements, differences between mean shifts were 0.32 V off, where 0.25 was allowed and predicting no change gives 0.44. That supports a large change's direction, and not its size. The other quantities are unchecked. No measured shift was compared for Pr. Measured with Sc alone, in other stacks: −0.05 V for a whole film of its oxide, with fixed charge taken out (Adachi et al., ECS Transactions 11(4), 157, 2007).", "limits": "There is no silicon channel, gate metal or fixed charge, and the layer was put at the interface by hand. The potentials have no explicit long-range electrostatics. PET-MAD's energies favour large dipoles more than r²SCAN's do, so it probably exaggerates differences between layers. The slab's free faces can set its gap. The melt's height is fixed by an assumed volume for each oxide, which the added thickness mostly repeats.", "note": "This is one small glass. Its step scatters from glass to glass by 0.6 to 1.2 V, depending on the layer, so only the mean of many is a prediction. A state's shares are as our DFT code divides it among the atoms, and another division would give other shares.", "caution": "Some of these results are doubtful; see the notes after them.", "zero_of_the_shifts": "The blank only adds HfO₂ to HfO₂, which should shift nothing, yet its vacuum step lies 0.26 ± 0.05 V from that of the stack with no layer, for an unknown cause. So the zero of these shifts is unsure by about that much, and those from the blank were mostly more negative than the measured ones.", "threshold_shift_of_all_cells_V": {"mean": -0.651, "standard_error": 0.072, "cells": 128, "mean_from_the_stack_with_no_layer": -0.387}, "r2SCAN": {"vacuum_step_hafnia_less_silica_eV": -0.619, "slab_gap_eV": 4.225, "highest_filled_state_shares": {"O": 0.94, "Si": 0.0, "Hf": 0.04, "Pr": 0.02, "Sc": 0.0}, "lowest_empty_state_shares": {"O": 0.42, "Si": 0.0, "Hf": 0.54, "Pr": 0.03, "Sc": 0.0}, "threshold_shift_V": -1.309, "largest_force_left_eV_per_angstrom": 0.054, "dopants": {"Pr": {"effective_coordination_number": 5.19, "oxygen_bond_angstrom": 2.419, "share_of_its_oxygens_on_Si": 0.29, "share_of_its_oxygens_on_Hf": 0.54}, "Sc": {"effective_coordination_number": 4.84, "oxygen_bond_angstrom": 2.074, "share_of_its_oxygens_on_Si": 0.33, "share_of_its_oxygens_on_Hf": 0.56}}, "Si_O_Si_bridges": 45, "oxygens_on_one_Si": 6, "O_O_bonds": 0}, "structure_from_the_learned_potentials": {"cell_angstrom": [10.5, 10.5, 29.0], "elements": "O O O O Si O O Si Si Si O O Si O O O O Si Si O O O O O Si Si O Si O O O O O Si Si Si O Si Si Si Si O O O O O O Si O O O O O O O O O O Si Si Si O O Si O O Si O O O Si O O O O O Hf O O Hf O O O O Hf O O O O O O O Hf O Hf O Hf O O Hf O O Hf Hf Hf Hf O Hf Hf O O Hf O O Hf O O O O O O Hf Hf O Hf O O O O O Hf Hf Hf O O Hf O Hf O O Hf O O O Pr Sc Pr O Pr Sc O O O Pr Pr O O O O O O Pr O O", "tags": "10110100000110001001000101100101011111111000110110010101111011101001000121111222212212211111221112221112111221121212212121112112121222221221122211111111111111111111", "positions_angstrom": [[2.767, 7.163, 9.741], [8.428, 9.501, 7.306], [1.194, 2.555, 9.543], [4.854, 5.74, 14.077], [6.46, 1.243, 5.829], [7.277, 6.918, 11.891], [7.334, 5.438, 5.546], [0.918, 10.482, 6.344], [5.293, 10.36, 8.074], [8.407, 6.592, 6.005], [3.147, 2.494, 5.912], [0.826, 3.638, 12.116], [6.611, 8.074, 11.007], [2.041, 4.934, 5.883], [6.105, 4.55, 7.796], [6.341, 0.931, 7.422], [5.236, 10.498, 9.691], [0.314, 2.493, 8.156], [7.405, 8.448, 8.001], [1.801, 9.862, 10.302], [0.814, 1.424, 7.066], [8.409, 8.034, 5.174], [5.873, 8.886, 7.613], [4.713, 5.377, 9.86], [0.693, 5.272, 6.75], [6.271, 0.38, 10.888], [5.811, 1.585, 11.908], [3.574, 0.929, 5.958], [9.287, 2.164, 8.549], [5.308, 2.98, 9.893], [3.861, 0.274, 7.433], [3.442, 9.958, 12.64], [2.281, 0.068, 5.446], [0.663, 9.434, 9.202], [3.754, 4.922, 13.218], [0.169, 5.136, 12.024], [7.994, 5.551, 14.002], [1.229, 6.695, 9.497], [9.104, 1.178, 9.835], [7.774, 5.442, 12.417], [1.983, 10.217, 11.944], [7.872, 6.982, 7.497], [10.147, 10.115, 5.395], [5.003, 0.852, 5.16], [6.586, 9.539, 11.768], [0.221, 7.937, 9.589], [0.218, 3.897, 7.415], [5.61, 3.181, 11.497], [0.845, 9.675, 12.934], [9.927, 5.966, 5.979], [1.153, 6.205, 7.978], [5.032, 7.709, 10.921], [7.592, 0.254, 5.169], [0.433, 2.549, 17.952], [3.555, 4.084, 7.923], [7.568, 0.951, 10.149], [3.338, 5.999, 12.042], [9.102, 5.032, 11.609], [0.85, 2.349, 11.15], [6.264, 4.364, 6.164], [3.942, 6.55, 10.637], [9.852, 10.318, 9.466], [0.868, 5.675, 10.662], [4.898, 4.13, 8.837], [9.824, 1.778, 11.156], [6.743, 2.852, 5.715], [3.355, 4.049, 6.298], [1.932, 1.392, 11.869], [0.94, 9.397, 7.548], [4.732, 4.597, 5.609], [8.635, 9.6, 5.697], [7.393, 8.34, 9.621], [4.566, 9.525, 22.025], [0.695, 0.828, 19.815], [0.704, 4.5, 19.483], [6.192, 5.4, 17.95], [9.553, 4.145, 18.218], [7.335, 0.779, 23.785], [2.037, 9.523, 21.819], [0.795, 2.525, 23.407], [7.335, 7.781, 23.796], [5.725, 9.81, 18.027], [7.335, 4.274, 23.791], [4.892, 4.279, 23.833], [4.433, 0.802, 18.674], [4.891, 7.773, 23.836], [4.57, 2.527, 22.02], [8.436, 7.885, 20.119], [5.871, 0.768, 20.109], [9.132, 4.256, 16.221], [3.173, 4.285, 20.153], [3.151, 0.72, 20.219], [6.04, 2.526, 23.414], [9.813, 9.525, 22.028], [4.525, 4.188, 18.447], [3.191, 9.61, 18.166], [7.037, 2.494, 19.755], [4.893, 0.778, 23.836], [7.286, 6.034, 21.836], [6.038, 9.525, 23.417], [4.882, 7.414, 16.362], [3.179, 7.853, 20.157], [9.761, 0.794, 18.282], [0.79, 6.026, 23.41], [1.739, 2.616, 19.66], [1.793, 9.516, 19.645], [8.464, 4.199, 20.081], [3.452, 7.775, 22.305], [6.034, 6.026, 23.417], [8.34, 2.429, 18.161], [1.078, 5.163, 16.359], [8.699, 7.777, 22.318], [3.318, 6.116, 18.193], [7.285, 9.527, 21.832], [7.169, 5.938, 19.638], [4.569, 6.028, 22.017], [10.147, 4.279, 23.838], [2.179, 1.075, 15.241], [2.088, 7.779, 23.783], [3.169, 2.462, 18.29], [9.815, 6.029, 22.024], [2.006, 6.074, 19.745], [7.075, 9.542, 19.702], [5.979, 7.687, 19.525], [3.455, 4.277, 22.302], [8.358, 9.626, 18.09], [8.446, 0.737, 20.124], [2.042, 2.528, 21.819], [8.804, 6.074, 18.306], [2.088, 4.272, 23.776], [4.503, 7.976, 18.162], [3.457, 0.776, 22.302], [8.703, 4.278, 22.317], [10.148, 0.777, 23.836], [9.818, 2.529, 22.024], [0.793, 9.523, 23.409], [0.704, 7.6, 19.456], [8.705, 0.777, 22.314], [2.088, 0.774, 23.773], [5.914, 4.198, 20.051], [9.605, 7.979, 18.213], [2.039, 6.032, 21.823], [10.146, 7.774, 23.84], [7.29, 2.531, 21.83], [6.444, 4.7, 15.666], [9.947, 5.91, 15.265], [4.128, 1.47, 14.064], [2.505, 7.735, 15.14], [0.87, 2.866, 15.572], [2.952, 5.817, 15.941], [5.392, 10.288, 14.97], [9.839, 7.685, 16.215], [2.675, 4.354, 14.253], [4.51, 8.274, 14.174], [7.084, 0.82, 16.136], [6.729, 4.25, 11.914], [9.66, 0.837, 16.199], [6.173, 2.486, 15.03], [0.467, 9.596, 17.993], [4.237, 4.324, 16.48], [4.312, 3.575, 12.398], [0.916, 9.484, 15.25], [5.699, 2.362, 18.087], [0.289, 5.841, 13.449]]}, "structure_after_r2SCAN": {"cell_angstrom": [10.5, 10.5, 29.0], "elements": "O O O O Si O O Si Si Si O O Si O O O O Si Si O O O O O Si Si O Si O O O O O Si Si Si O Si Si Si Si O O O O O O Si O O O O O O O O O O Si Si Si O O Si O O Si O O O Si O O O O O Hf O O Hf O O O O Hf O O O O O O O Hf O Hf O Hf O O Hf O O Hf Hf Hf Hf O Hf Hf O O Hf O O Hf O O O O O O Hf Hf O Hf O O O O O Hf Hf Hf O O Hf O Hf O O Hf O O O Pr Sc Pr O Pr Sc O O O Pr Pr O O O O O O Pr O O", "tags": "10110100000110001001000101100101011111111000110110010101111011101001000121111222212212211111221112221112111221121212212121112112121222221221122211111111111111111111", "positions_angstrom": [[2.784, 7.187, 9.655], [8.428, 9.501, 7.306], [1.195, 2.548, 9.536], [4.948, 5.632, 13.734], [6.46, 1.243, 5.829], [7.241, 6.832, 11.727], [7.334, 5.438, 5.546], [0.918, 10.482, 6.344], [5.293, 10.36, 8.074], [8.407, 6.592, 6.005], [3.147, 2.494, 5.912], [0.737, 3.582, 12.101], [6.6, 8.054, 10.951], [2.041, 4.934, 5.883], [6.105, 4.55, 7.796], [6.341, 0.931, 7.422], [5.224, 10.456, 9.685], [0.314, 2.493, 8.156], [7.405, 8.448, 8.001], [1.841, 9.906, 10.178], [0.814, 1.424, 7.066], [8.409, 8.034, 5.174], [5.873, 8.886, 7.613], [4.751, 5.382, 9.845], [0.693, 5.272, 6.75], [6.275, 0.321, 10.864], [5.784, 1.524, 11.849], [3.574, 0.929, 5.958], [9.287, 2.164, 8.549], [5.295, 2.923, 9.813], [3.861, 0.274, 7.433], [3.431, 9.881, 12.498], [2.281, 0.068, 5.446], [0.656, 9.42, 9.18], [3.73, 4.868, 13.02], [0.146, 5.101, 11.897], [7.988, 5.53, 13.79], [1.246, 6.696, 9.48], [9.093, 1.142, 9.806], [7.758, 5.37, 12.22], [1.985, 10.175, 11.824], [7.872, 6.982, 7.497], [10.147, 10.115, 5.395], [5.003, 0.852, 5.16], [6.602, 9.49, 11.753], [0.236, 7.929, 9.621], [0.218, 3.897, 7.415], [5.59, 3.101, 11.412], [0.803, 9.573, 12.702], [9.927, 5.966, 5.979], [1.153, 6.205, 7.978], [5.012, 7.731, 10.881], [7.592, 0.254, 5.169], [0.474, 2.406, 17.49], [3.555, 4.084, 7.923], [7.56, 0.904, 10.118], [3.267, 5.999, 11.918], [9.097, 4.99, 11.414], [0.832, 2.303, 11.122], [6.264, 4.364, 6.164], [3.939, 6.564, 10.562], [9.833, 10.284, 9.429], [0.918, 5.582, 10.562], [4.898, 4.13, 8.837], [9.818, 1.709, 11.14], [6.743, 2.852, 5.715], [3.355, 4.049, 6.298], [1.921, 1.361, 11.847], [0.94, 9.397, 7.548], [4.732, 4.597, 5.609], [8.635, 9.6, 5.697], [7.418, 8.372, 9.606], [4.607, 9.401, 21.558], [0.739, 0.709, 19.377], [0.751, 4.362, 19.06], [6.2, 5.266, 17.541], [9.636, 4.053, 17.724], [7.376, 0.654, 23.317], [2.078, 9.399, 21.351], [0.836, 2.401, 22.94], [7.375, 7.657, 23.329], [5.792, 9.707, 17.609], [7.375, 4.15, 23.323], [4.932, 4.155, 23.366], [4.477, 0.671, 18.24], [4.932, 7.649, 23.368], [4.611, 2.403, 21.552], [8.479, 7.753, 19.654], [5.915, 0.661, 19.67], [9.013, 4.033, 15.768], [3.214, 4.177, 19.693], [3.193, 0.563, 19.762], [6.08, 2.402, 22.946], [9.854, 9.4, 21.56], [4.548, 4.04, 18.031], [3.251, 9.477, 17.696], [7.088, 2.388, 19.297], [4.934, 0.654, 23.368], [7.327, 5.91, 21.368], [6.079, 9.401, 22.949], [5.247, 7.363, 15.977], [3.209, 7.73, 19.711], [9.798, 0.686, 17.885], [0.83, 5.902, 22.942], [1.769, 2.496, 19.206], [1.865, 9.386, 19.182], [8.52, 4.098, 19.599], [3.492, 7.651, 21.837], [6.075, 5.902, 22.949], [8.395, 2.293, 17.719], [0.834, 4.966, 16.211], [8.74, 7.653, 21.851], [3.34, 6.029, 17.742], [7.325, 9.403, 21.364], [7.217, 5.807, 19.181], [4.609, 5.903, 21.549], [10.188, 4.155, 23.37], [2.127, 0.948, 14.996], [2.129, 7.654, 23.315], [3.221, 2.322, 17.88], [9.856, 5.905, 21.556], [2.033, 5.955, 19.298], [7.106, 9.427, 19.252], [6.026, 7.569, 19.086], [3.495, 4.152, 21.834], [8.398, 9.531, 17.65], [8.498, 0.615, 19.675], [2.082, 2.404, 21.351], [8.822, 5.965, 17.778], [2.129, 4.148, 23.308], [4.595, 7.848, 17.689], [3.497, 0.652, 21.834], [8.743, 4.154, 21.849], [10.189, 0.653, 23.369], [9.858, 2.405, 21.556], [0.834, 9.399, 22.941], [0.743, 7.47, 18.99], [8.746, 0.653, 21.846], [2.129, 0.649, 23.305], [5.957, 4.069, 19.63], [9.626, 7.876, 17.805], [2.079, 5.908, 21.356], [10.186, 7.65, 23.373], [7.331, 2.407, 21.362], [6.413, 4.569, 15.323], [9.771, 5.818, 15.005], [4.103, 1.371, 13.885], [2.58, 7.558, 15.014], [0.647, 2.626, 15.097], [2.702, 5.613, 15.7], [5.368, 10.17, 14.7], [9.863, 7.641, 15.819], [2.588, 4.346, 14.0], [4.544, 8.13, 13.931], [7.11, 0.723, 15.8], [6.743, 4.14, 11.794], [9.665, 0.729, 15.74], [6.142, 2.388, 14.677], [0.504, 9.488, 17.566], [4.17, 4.218, 16.095], [4.244, 3.5, 12.219], [0.964, 9.34, 15.004], [5.747, 2.243, 17.638], [0.255, 5.865, 13.281]]}, "notes_on_the_results": {"known_limit": "Where our DFT code holds a lanthanide's 4f shell in the core, it uses pslibrary's PAW files with an added f projector. That projector was set by agreement with VASP, so a repeat in VASP isn't wholly independent. "}, "run_times": ["melt and quench of 2 cells with the learned potential PET-MAD, 64 runs (164 atoms): 2,229 to 6,141 s each on 4 vCPUs (AMD EPYC, Intel Xeon).", "r²SCAN relaxation in our DFT code, 128 runs (164 atoms): 141 to 1,591 s each on 16 vCPUs (AMD EPYC, Intel Xeon).", "HSE06 single point in our DFT code, 4 runs (164 atoms): 401 to 1,098 s each on 16 vCPUs (AMD EPYC, Intel Xeon)."]}